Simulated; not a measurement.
{"formula": "Y2NiS", "space_group": "Cmcm", "property": "optical response and colour of a metal", "method": {"name": "r²SCAN", "program": "dft", "known_error": "In our tests on 21 metals, its reflectance near 633 nm missed the measured one by 4 percentage points in the median, but by 19 to 28 in copper, TiN and AuAl₂, and in an earlier test by 38 in VN."}, "notes": ["The spectrum is that of independent particles, without local fields or spin–orbit coupling. The free electrons' damping isn't calculated, but taken as 0.1 eV. The transitions between bands are smeared by 0.1 eV, and their lifetimes, which would smooth peaks and dips, are left out.", "A reflectance is a flat surface's at normal incidence, and the colour is that of its mirror reflection in daylight. They and ε are means over polarisations. The film is free-standing and has that mean ε, and the sunlight is AM1.5G. The sphere is far smaller than the wavelength, and a value for a range is a mean over photon energy.", "The lowest plasmon is taken as the first energy at which ε₁ rises through zero with an ε₂ under 2, or under 5 if that zero is sharp. The strongest peak of energy loss can lie far higher. Over 8 eV ε₁ often grazes zero, so the plasmon can be many eV wide, and another zero could have counted. Its energy hasn't been tested against measurement."], "structure": {"cell": {"a": 3.836, "b": 22.123, "c": 3.937}, "sites": [["Y", "4c", 0, 0.0665, 0.25], ["Y", "4c", 0, 0.3162, 0.25], ["Ni", "4c", 0, 0.4665, 0.25], ["S", "4c", 0, 0.1921, 0.25]], "relaxed_in": "r²SCAN", "starting_structure": "a calculated one from the Alexandria database"}, "values": {"unscreened_plasma_energy_of_free_electrons_eV": 3.06, "least_unscreened_plasma_energy_over_polarisations_eV": 1.46, "polarisation_of_plasmon_and_onset": "along c", "lowest_plasmon_eV": 12.94, "interband_onset_eV": null, "reflectance_percent": {"450 nm": 42, "550 nm": 50, "633 nm": 58, "650 nm": 58}, "permittivity_at_633_nm": {"ε1": -5.8, "ε2": 13}, "interband_ε2": {"0.5 eV": 57, "0.75 eV": 40, "1 eV": 21, "1.25 eV": 21, "1.5 eV": 21, "2 eV": 12, "3 eV": 6.3, "5 eV": 4.8}, "plasmonic_quality_−ε1/ε2_at_633_nm": 0.46, "colour_CIELAB": {"L*": 76, "a*": 4, "b*": 9, "C*": 10}, "sunlight_absorbed_by_an_opaque_piece_percent": 44, "daylight_through_a_10_nm_film_percent": 41, "width_of_hyperbolic_range_eV": 0.0, "absorption_of_a_small_sphere_in_water_um2_per_um3": {"400 to 700 nm": 29, "700 to 1350 nm": 6.7}, "mean_interband_ε2_from_800_to_2500_nm": 30}, "ground_state": {"method": "r²SCAN", "program": "dft", "energy_above_hull_meV_per_atom": 11, "magnetic_order": "none"}, "notes_on_the_results": {"notes": ["The free electrons' plasma energy is 3.06 eV (3.4 along a, 1.5 along b and 3.8 along c). The plasmon is given for light polarised along c, where the crystal conducts best. That polarisation's ε₁ first rises through zero at 4.12 eV, but with an ε₂ of 3.9 that is too damped to count as a plasmon. With such a loss a zero counts only if its width is under a fifth of its energy, and this one's width is 2.34 eV. The lowest zero that is sharp, or has little loss, is the plasmon at 12.94 eV.", "For light polarised along c, the ε₂ of the transitions between bands is already over 1 at 0.3 eV, the lowest energy that is looked at, so no onset is given. A clear window, in which it stays under 1 just above the plasmon, is looked for only where the plasmon lies under 5 eV.", "At 633 nm, depending on the polarisation, it reflects 62% along a, 55% along b and 55% along c, a contrast of 7 points.", "The absorption of a small sphere of it in water has no strong, clear peak between 0.5 and 5 eV. The sphere's plasmon needs ε₁ near −3.5 and a small ε₂.", "From 0.3 eV, the lowest energy that is looked at, to 1.50 eV, ε₁ is negative for one polarisation and positive for another, and that is the widest of several such stretches. But to count as hyperbolic it has to be larger in size than ε₂ in both, and no such range is 0.05 eV wide. Within that stretch it comes nearest at 1.20 eV, where ε is −7.5 + 22i along a, 11 + 23i along b and −12 + 17i along c."]}, "run_times": {"this_property": ["r²SCAN single point with independent-particle optics (8 atoms, 432 k-points, 126 bands, k·p interpolation between the k-points): 2.1 min on 4 vCPUs (AMD EPYC)."]}}